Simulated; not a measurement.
{"material": "amorphous B₀.₅Ti₀.₅O₁.₅N₀.₁₇ on 4H-SiC", "family": "amorphous insulators on GaN and silicon carbide", "design": {"channel": "4H-SiC", "host": "B", "guest": "Ti", "share": 0.5, "nitrogen": 0.1}, "what": "one cell of amorphous B₀.₅Ti₀.₅O₁.₅N₀.₁₇", "formula": "Ti22B22N8O65", "method": "Quenched from the melt with the learned potential PET-MAD, which also gave the vibrations, and relaxed with its cell in r²SCAN (our DFT code). The gap with vibrations is from one snapshot, so its difference from the gap at rest is noisy. A gap is at Γ. It passes over one filled level for every 20 anions, and up to as many empty ones that are spread over fewer than ten atoms. The optical permittivity is from r²SCAN in VASP.", "check_against_measurements": {"summary": "Barriers for holes were compared with 18 photoemission values from three groups, mostly of simple oxides on GaN. A change of insulator within one group's values was 0.63 eV off, against 1.03 eV for predicting no change, but among the metal oxides alone it was hardly better than predicting no change. Barriers for electrons failed the same check (1.6 eV off, no better than no change), and oxynitrides, the interface's own dipole and the other properties are unchecked.", "properties": {"barrier for holes": {"bar": "missed, with an error in a change of 0.63 eV, where 0.5 was allowed and predicting no change gives 1.03", "least_change_taken_as_resolved": "0.65 eV"}}, "failed": {"barrier for electrons": "an error in a change of 1.63 eV, against a bar of 0.50 and 1.60 for predicting no change"}}, "known_limit": "Against 12 measured cases on GaN and SiC, ten of this method's conduction edges were within about 0.8 eV, as often high as low. MgO's was about 3 eV too low, and that of an oxide of Al and Ti 1.5 eV too high. So a change in the barrier for electrons between insulators was no better than predicting none.", "caveats": ["By our own rule, a cell is partly crystallised if its cations' strongest Bragg peak is over half a perfect crystal's. Glassy ones have 0.15 to 0.4 of it, and some lie between.", "The hybrid's gaps of these glasses can miss those of real films by about 2 eV either way. Silica's is 9.9 eV against a measured 8.9 (Afanas'ev and Stesmans, 2000), and MgO's barriers on GaN are 2.3 eV for holes and 0.1 for electrons, against a measured 1.2 and 2.8 (Supardan and colleagues, 2019)."], "quench_ps": 14.7, "partly_crystallised": false, "density_g_cm3": 2.468, "optical_permittivity_zz": 3.475, "gap_ev": {"r2scan": 3.117, "hse06": 4.118, "dielectric_dependent_pbe0": 5.234, "dielectric_dependent_pbe0_with_vibrations": 5.279}, "cations": {"B": {"anions_around": 2.955, "median_bond_angstrom": 1.374}, "Ti": {"anions_around": 4.955, "median_bond_angstrom": 1.88}}, "largest_force_left_ev_angstrom": 0.073, "structure_from_learned_potential": {"lattice_angstrom": [[11.793, 0.0, 0.0], [0.0, 11.793, 0.0], [0.0, 0.0, 11.793]], "sites_fractional": [["O", 0.3695, 0.8864, 0.9599], ["B", 0.1213, 0.0051, 0.9733], ["O", 0.4581, 0.7996, 0.1164], ["O", 0.2037, 0.4125, 0.2755], ["B", 0.1897, 0.6111, 0.6504], ["O", 0.4206, 0.7128, 0.8199], ["B", 0.5353, 0.713, 0.0989], ["O", 0.7622, 0.7837, 0.9649], ["O", 0.4143, 0.1594, 0.5612], ["B", 0.1478, 0.1212, 0.4276], ["O", 0.1052, 0.7607, 0.2398], ["O", 0.6132, 0.3072, 0.2831], ["N", 0.4762, 0.7674, 0.59], ["O", 0.092, 0.0701, 0.514], ["O", 0.6241, 0.5014, 0.2305], ["O", 0.8415, 0.2538, 0.4452], ["O", 0.5707, 0.1862, 0.9561], ["O", 0.9687, 0.5282, 0.2808], ["Ti", 0.6292, 0.854, 0.6264], ["Ti", 0.8048, 0.282, 0.7131], ["O", 0.1013, 0.5243, 0.9151], ["O", 0.4629, 0.1673, 0.3016], ["O", 0.1411, 0.6334, 0.7516], ["O", 0.6637, 0.734, 0.5203], ["O", 0.2631, 0.14, 0.4257], ["B", 0.9071, 0.3293, 0.5085], ["Ti", 0.4126, 0.867, 0.8106], ["O", 0.9392, 0.7354, 0.1165], ["B", 0.5615, 0.4059, 0.2546], ["B", 0.8406, 0.0542, 0.1146], ["O", 0.3003, 0.8774, 0.7125], ["Ti", 0.2807, 0.1418, 0.8017], ["O", 0.5159, 0.325, 0.5983], ["B", 0.833, 0.1114, 0.9013], ["Ti", 0.594, 0.4174, 0.6976], ["O", 0.6585, 0.9748, 0.5488], ["N", 0.7411, 0.4284, 0.6512], ["Ti", 0.3235, 0.4938, 0.2168], ["O", 0.2012, 0.1186, 0.673], ["Ti", 0.7064, 0.8927, 0.8707], ["O", 0.8628, 0.0455, 0.4249], ["O", 0.7366, 0.5468, 0.4172], ["O", 0.2402, 0.2814, 0.879], ["Ti", 0.737, 0.1029, 0.4967], ["O", 0.5256, 0.3795, 0.9744], ["Ti", 0.7888, 0.7917, 0.1174], ["O", 0.8065, 0.9433, 0.1301], ["B", 0.1155, 0.6279, 0.8637], ["N", 0.3255, 0.4583, 0.8458], ["B", 0.4319, 0.2538, 0.6289], ["Ti", 0.663, 0.6265, 0.3081], ["O", 0.5685, 0.8929, 0.7701], ["O", 0.9766, 0.3262, 0.2758], ["O", 0.4176, 0.0625, 0.1025], ["N", 0.1351, 0.8099, 0.5588], ["Ti", 0.9597, 0.6797, 0.2852], ["B", 0.3396, 0.0945, 0.5058], ["O", 0.3251, 0.7605, 0.4155], ["O", 0.3409, 0.979, 0.5134], ["O", 0.0028, 0.7063, 0.4302], ["O", 0.0714, 0.9666, 0.6828], ["O", 0.9291, 0.3066, 0.6194], ["B", 0.1217, 0.0515, 0.625], ["Ti", 0.1308, 0.2944, 0.2132], ["O", 0.6373, 0.7235, 0.1577], ["N", 0.5173, 0.6759, 0.389], ["O", 0.2408, 0.1862, 0.1874], ["Ti", 0.2043, 0.4238, 0.9642], ["O", 0.2589, 0.7862, 0.0938], ["O", 0.3107, 0.4947, 0.06], ["B", 0.9637, 0.4257, 0.3364], ["Ti", 0.0854, 0.7897, 0.0655], ["B", 0.0852, 0.7049, 0.5119], ["N", 0.3687, 0.2665, 0.7318], ["O", 0.9574, 0.8083, 0.6723], ["O", 0.0834, 0.1564, 0.3378], ["O", 0.5334, 0.5299, 0.8029], ["O", 0.568, 0.5566, 0.6048], ["O", 0.3051, 0.6052, 0.6355], ["B", 0.5681, 0.2071, 0.3243], ["Ti", 0.4473, 0.6293, 0.6925], ["B", 0.3623, 0.8215, 0.0538], ["Ti", 0.9213, 0.1602, 0.3409], ["O", 0.4464, 0.4127, 0.2533], ["O", 0.7376, 0.174, 0.6357], ["O", 0.8052, 0.7148, 0.2762], ["Ti", 0.3059, 0.8386, 0.5602], ["O", 0.8402, 0.6502, 0.6389], ["N", 0.0648, 0.9385, 0.0432], ["O", 0.1226, 0.6035, 0.5546], ["O", 0.2891, 0.9417, 0.2667], ["O", 0.4059, 0.0526, 0.8365], ["O", 0.1208, 0.3409, 0.0701], ["O", 0.8474, 0.1128, 0.0161], ["B", 0.5806, 0.2939, 0.9164], ["B", 0.0543, 0.861, 0.6365], ["B", 0.8557, 0.7572, 0.6751], ["Ti", 0.494, 0.0544, 0.9729], ["O", 0.951, 0.422, 0.4526], ["O", 0.6389, 0.1439, 0.3899], ["O", 0.8696, 0.1179, 0.2069], ["O", 0.5108, 0.6243, 0.0314], ["N", 0.3411, 0.6422, 0.262], ["O", 0.607, 0.9524, 0.9749], ["O", 0.175, 0.0692, 0.9071], ["B", 0.5472, 0.7208, 0.4971], ["B", 0.3203, 0.3441, 0.8098], ["O", 0.8558, 0.2069, 0.8414], ["O", 0.797, 0.0127, 0.85], ["B", 0.4, 0.6841, 0.3589], ["Ti", 0.3456, 0.09, 0.2348], ["Ti", 0.4517, 0.5093, 0.9381], ["Ti", 0.2545, 0.792, 0.2601], ["O", 0.7602, 0.8164, 0.718], ["Ti", 0.7287, 0.5661, 0.5693], ["O", 0.1009, 0.7242, 0.9254], ["O", 0.6398, 0.317, 0.8188]]}, "structure_after_r2scan": {"lattice_angstrom": [[11.508, -0.071, 0.16], [-0.071, 11.821, 0.087], [0.16, 0.087, 12.088]], "sites_fractional": [["O", 0.3647, 0.8842, 0.9567], ["B", 0.1153, 0.0033, 0.9757], ["O", 0.4665, 0.7968, 0.102], ["O", 0.2033, 0.4153, 0.275], ["B", 0.1817, 0.6077, 0.6591], ["O", 0.4133, 0.7145, 0.8157], ["B", 0.543, 0.709, 0.0907], ["O", 0.7661, 0.7872, 0.9657], ["O", 0.4077, 0.1595, 0.5701], ["B", 0.142, 0.1275, 0.4364], ["O", 0.1063, 0.7565, 0.2398], ["O", 0.6163, 0.3051, 0.2847], ["N", 0.475, 0.7667, 0.5871], ["O", 0.0842, 0.073, 0.5211], ["O", 0.6275, 0.5008, 0.2337], ["O", 0.8394, 0.2519, 0.4494], ["O", 0.576, 0.1857, 0.9421], ["O", 0.9653, 0.531, 0.2826], ["Ti", 0.6294, 0.8527, 0.6293], ["Ti", 0.8019, 0.2798, 0.7133], ["O", 0.0992, 0.5262, 0.928], ["O", 0.466, 0.1581, 0.2967], ["O", 0.1326, 0.6268, 0.7594], ["O", 0.6691, 0.7371, 0.5245], ["O", 0.259, 0.1493, 0.4344], ["B", 0.9056, 0.3288, 0.5086], ["Ti", 0.4069, 0.8688, 0.8076], ["O", 0.9404, 0.7299, 0.1174], ["B", 0.5647, 0.4032, 0.2534], ["B", 0.8485, 0.0543, 0.1107], ["O", 0.3038, 0.884, 0.7028], ["Ti", 0.2708, 0.1448, 0.8012], ["O", 0.5095, 0.33, 0.5914], ["B", 0.8382, 0.1099, 0.9001], ["Ti", 0.5896, 0.4183, 0.6892], ["O", 0.661, 0.9743, 0.5534], ["N", 0.7392, 0.4264, 0.6378], ["Ti", 0.3274, 0.4956, 0.2132], ["O", 0.1886, 0.1277, 0.6771], ["Ti", 0.7101, 0.8913, 0.8701], ["O", 0.8557, 0.0476, 0.4178], ["O", 0.7406, 0.5538, 0.4149], ["O", 0.234, 0.2807, 0.8817], ["Ti", 0.7354, 0.1073, 0.5003], ["O", 0.533, 0.3787, 0.9666], ["Ti", 0.7933, 0.7935, 0.1151], ["O", 0.8083, 0.9449, 0.1287], ["B", 0.1147, 0.6272, 0.871], ["N", 0.3255, 0.456, 0.855], ["B", 0.4261, 0.2569, 0.6299], ["Ti", 0.6666, 0.6275, 0.3063], ["O", 0.5655, 0.8941, 0.7696], ["O", 0.9709, 0.3298, 0.2771], ["O", 0.4156, 0.0665, 0.0915], ["N", 0.1365, 0.8074, 0.5594], ["Ti", 0.9598, 0.6825, 0.2925], ["B", 0.3371, 0.0992, 0.5067], ["O", 0.3276, 0.7613, 0.4126], ["O", 0.3409, 0.9836, 0.5047], ["O", 0.0051, 0.7034, 0.4337], ["O", 0.0745, 0.9618, 0.6836], ["O", 0.9281, 0.3066, 0.6166], ["B", 0.1159, 0.054, 0.6285], ["Ti", 0.1305, 0.2956, 0.2176], ["O", 0.6426, 0.7179, 0.1535], ["N", 0.5248, 0.6795, 0.3915], ["O", 0.2383, 0.1827, 0.1966], ["Ti", 0.2032, 0.4238, 0.9708], ["O", 0.2633, 0.7783, 0.0968], ["O", 0.3131, 0.497, 0.061], ["B", 0.9602, 0.428, 0.337], ["Ti", 0.0897, 0.7853, 0.0671], ["B", 0.0839, 0.7023, 0.5172], ["N", 0.3657, 0.2717, 0.7338], ["O", 0.96, 0.8027, 0.6812], ["O", 0.0777, 0.163, 0.3488], ["O", 0.5314, 0.5309, 0.7967], ["O", 0.5683, 0.5591, 0.6039], ["O", 0.3002, 0.5986, 0.6426], ["B", 0.5679, 0.2054, 0.3266], ["Ti", 0.4437, 0.6304, 0.6938], ["B", 0.3657, 0.8175, 0.0483], ["Ti", 0.9151, 0.1643, 0.3353], ["O", 0.447, 0.4068, 0.2439], ["O", 0.7352, 0.1713, 0.6399], ["O", 0.8057, 0.7254, 0.2793], ["Ti", 0.3085, 0.8429, 0.5551], ["O", 0.8401, 0.6464, 0.6424], ["N", 0.0692, 0.9345, 0.0522], ["O", 0.1137, 0.6026, 0.5666], ["O", 0.2959, 0.9379, 0.2623], ["O", 0.3973, 0.0548, 0.8356], ["O", 0.1209, 0.3351, 0.0768], ["O", 0.8553, 0.1112, 0.0119], ["B", 0.5855, 0.2948, 0.9062], ["B", 0.0574, 0.8572, 0.639], ["B", 0.8555, 0.7512, 0.6809], ["Ti", 0.4924, 0.0564, 0.962], ["O", 0.9495, 0.4218, 0.4508], ["O", 0.6314, 0.1487, 0.4023], ["O", 0.8815, 0.1166, 0.1997], ["O", 0.5217, 0.6215, 0.0237], ["N", 0.351, 0.6419, 0.2649], ["O", 0.6058, 0.9539, 0.9676], ["O", 0.1587, 0.0696, 0.903], ["B", 0.5517, 0.7225, 0.4978], ["B", 0.3174, 0.3448, 0.8135], ["O", 0.8544, 0.2066, 0.8391], ["O", 0.8067, 0.0098, 0.8506], ["B", 0.4063, 0.686, 0.36], ["Ti", 0.3492, 0.0858, 0.2261], ["Ti", 0.457, 0.508, 0.9361], ["Ti", 0.2593, 0.7885, 0.2602], ["O", 0.7576, 0.8103, 0.722], ["Ti", 0.7315, 0.5676, 0.5646], ["O", 0.1073, 0.7255, 0.9282], ["O", 0.6439, 0.3209, 0.8081]]}, "run_times": ["r²SCAN and HSE06 on the channel's crystal in our DFT code (8 atoms): 8 s on 16 vCPUs (Intel Xeon).", "melt, quench and vibrations of the glass with PET-MAD, 6 runs (117 atoms): 2,244 to 2,780 s each on 4 vCPUs (AMD EPYC).", "r²SCAN relaxation of the glass in our DFT code, 6 runs (117 atoms): 202 to 978 s each on 16 vCPUs (AMD EPYC, Intel Xeon).", "levels of the glass in our DFT code, once with HSE06 and twice with dielectric-dependent PBE0, 6 runs (117 atoms): 269 to 354 s each on 16 vCPUs (AMD EPYC).", "melt and quench of the insulator on the channel with PET-MAD, 10 runs (286 atoms): 1,189 to 1,949 s each on 16 vCPUs (AMD EPYC).", "r²SCAN relaxation of the stack in our DFT code, 10 runs (382 atoms): 259 to 404 s each on 16 vCPUs (AMD EPYC, Intel Xeon)."]}